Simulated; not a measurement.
{"formula": "KTm2Cu3Se5", "space_group": "Cmcm", "property": "refractive index and optical absorption", "method": {"name": "r²SCAN by independent particles, moved to HSE06's gap, without excitons, local fields, phonons or spin–orbit coupling", "program": "our DFT code", "known_error": "We have no test with 4f electrons held in the core, and in our tests on 54 other crystals with direct gaps over 1.2 eV, it missed the refractive index measured below the gap by 3% on average."}, "notes": ["The 4f electrons of Tm are held in the core, so every transition from or to them is missing, and the real crystal can absorb light below these onsets.", "The onsets share the error of HSE06's gap. In our tests on 80 compounds of Cu or Ag, HSE06 missed the measured gap by 0.35 eV on average, and was usually too narrow.", "Coordinates of k are in the reciprocal axes of the conventional cell.", "The remaining notes are on the crystal's structure and ground state.", "Tm is calculated as trivalent, with its 4f electrons held in the core, so their moment and levels are left out. Its PAW file is pslibrary's, regenerated with an added f projector that was set by agreement with VASP.", "Tm's empty 4f level may really lie below the conduction band, and narrow the gap.", "r²SCAN puts Cu's and Ag's filled d levels too high, so such a compound's gap is typically 0.6 to 1.1 eV too narrow, and can close."], "structure": {"cell": {"a": 4.061, "b": 14.281, "c": 16.764}, "sites": [["K", "4c", 0, 0.0619, 0.25], ["Tm", "8f", 0, 0.1926, 0.5935], ["Cu", "4c", 0, 0.3408, 0.25], ["Cu", "8f", 0, 0.4168, 0.5288], ["Se", "4c", 0, 0.7497, 0.25], ["Se", "8f", 0, 0.166, 0.0711], ["Se", "8f", 0, 0.4397, 0.1193]], "relaxed_in": "r²SCAN", "starting_structure": "a calculated one from the Materials Project"}, "values": {"refractive_index_at_long_wavelengths": 2.7, "electronic_permittivity": 7.3, "refractive_index_at_589_nm": 3.02, "refractive_index_at_589_nm_by_polarisation": {"along a": 2.96, "along b": 2.95, "along c": 3.16}, "birefringence_at_long_wavelengths": 0.143, "birefringence_at_589_nm": 0.21, "abbe_number": null, "onset_of_direct_absorption_at_1_per_μm_eV": 2.43, "onset_above_band_gap_eV": 0.45, "onset_of_direct_absorption_at_10_per_μm_eV": 2.86, "direct_absorption_at_589_nm_per_μm": 0, "efficiency_of_an_ideal_solar_cell_0.5_μm_thick_by_direct_absorption_percent": 11.6}, "ground_state": {"method": "r²SCAN", "program": "our DFT code", "energy_above_hull_meV_per_atom": 6, "magnetic_order_without_4f_moments": "none"}, "notes_on_the_results": {"notes": ["Every transition is moved up by 0.66 eV, which makes the least direct gap 2.17 eV, as in HSE06. The band gap in HSE06 is 1.98 eV, and without phonons nothing is absorbed between the two.", "The transition across r²SCAN's least direct gap, at the zone-boundary point k = (0, 1, 0), is forbidden or nearly so: its Kane energy 2|p|²/m is under 0.01 eV. The first transition at that point whose mean Kane energy is 1 eV or more lies 1.03 eV higher.", "Some polarisation reaches 1 per μm at 2.32 eV, and at 2.55 eV all of them do, a spread of 0.23 eV. By axis, it is first reached at 2.32 eV along a, 2.42 eV along b and 2.55 eV along c.", "Up to 9 eV, the mean ε₂, smoothed by 0.1 eV, has peaks of 8.9 at 3.7 eV and 7.7 at 6.9 eV.", "The mean index rises by 0.4095 from 656 to 486 nm, for an Abbe number of 4.9, which doesn't count, since the crystal absorbs at or near those wavelengths.", "Sunlight (AM1.5G) offers 15.1 mA/cm² above the band gap of 1.98 eV, of which a film 500 nm thick on a mirror, with no reflection at its front, absorbs 7.6 by direct transitions. With only the radiative loss of a perfect absorber with that gap, a film's efficiency would be 11.6%."]}, "run_times": {"this_property": ["Our DFT code, HSE06 single point with band energies (22 atoms, 40 k-points, bands at 3 k-points): 7.5 min on 32 vCPUs (AMD EPYC).", "Our DFT code, r²SCAN single point with independent-particle optics (22 atoms, 48 k-points, 24-point k-mesh for the optics, 279 bands, k·p interpolation between the k-points): 4.5 min on 4 vCPUs (AMD EPYC).", "Our DFT code, r²SCAN single point with independent-particle optics (22 atoms, 48 k-points, 1 k-point for the optics, 57 empty bands): 77 s on 4 vCPUs (AMD EPYC).", "Together these used 4.4 vCPU-hours."]}}